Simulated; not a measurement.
{"material": "amorphous SiO₂/largely crystalline HfO₂ with an oxide layer of 50% Eu and 50% Zr", "family": "dipole layers between amorphous silica and largely crystalline hafnia", "design": {"dopant": "Zr", "codopant": "Eu", "share": 50}, "added_cations_1e14_per_cm2": {"Eu": 3.63, "Zr": 3.63}, "method": "Learned potentials made this structure. NEP89 quenched the two films, and PET-MAD relaxed them, and then, with every mass set to 25 u, melted the middle of the stack at 5000 K, held it at 3200 K for 4.5 ps, cooled it to 1400 K in 9 ps and then to 100 K, and relaxed it. r²SCAN in VASP at 420 eV (PAW, Γ point, dipole correction) then relaxed it for up to 12 steps, towards 0.12 eV/Å. Atoms tagged 0 stayed where the potentials put them, and those tagged 2 moved as one body. A threshold shift is the vacuum step of a blank, which is the same stack with a layer of HfO₂, less this stack's. The learned potential is poor for open 4f shells, so it melted Y in place of Eu, and only the DFT relaxation tells the two apart. There Eu is trivalent, with its 4f electrons held in the core, so their levels are left out of the gap. Our DFT code has no PAW file of Eu, Gd or Yb with 4f in the core, so VASP calculated these cells. The undoped ones are our DFT code's.", "check_against_measurements": "This method missed its check: for six elements, differences between mean shifts were 0.32 V off, where 0.25 was allowed and predicting no change gives 0.44. That supports a large change's direction, and not its size. The other quantities are unchecked. No measured shift was compared for Eu. No measured shift was compared for Zr.", "limits": "There is no silicon channel, gate metal or fixed charge, and the layer was put at the interface by hand. The potentials have no explicit long-range electrostatics. PET-MAD's energies favour large dipoles more than r²SCAN's do, so it probably exaggerates differences between layers. The slab's free faces can set its gap. The melt's height is fixed by an assumed volume for each oxide, which the added thickness mostly repeats.", "note": "This is one small glass. Its step scatters from glass to glass by 0.6 to 1.2 V, depending on the layer, so only the mean of many is a prediction. A state's shares are of its weight inside VASP's PAW spheres, and another division would give other shares.", "zero_of_the_shifts": "The blank only adds HfO₂ to HfO₂, which should shift nothing, yet its vacuum step lies 0.26 ± 0.05 V from that of the stack with no layer, for an unknown cause. So the zero of these shifts is unsure by about that much, and those from the blank were mostly more negative than the measured ones.", "threshold_shift_of_all_cells_V": {"mean": -0.274, "standard_error": 0.07, "cells": 127, "mean_from_the_stack_with_no_layer": -0.013}, "r2SCAN": {"vacuum_step_hafnia_less_silica_eV": -1.651, "slab_gap_eV": 4.231, "highest_filled_state_shares": {"Si": 0.0, "O": 0.9, "Hf": 0.07, "Zr": 0.01, "Eu": 0.02}, "lowest_empty_state_shares": {"Si": 0.0, "O": 0.16, "Hf": 0.13, "Zr": 0.67, "Eu": 0.05}, "threshold_shift_V": -0.261, "largest_force_left_eV_per_angstrom": 0.121, "dopants": {"Eu": {"effective_coordination_number": 5.7, "oxygen_bond_angstrom": 2.328, "share_of_its_oxygens_on_Si": 0.4, "share_of_its_oxygens_on_Hf": 0.5}, "Zr": {"effective_coordination_number": 5.47, "oxygen_bond_angstrom": 2.102, "share_of_its_oxygens_on_Si": 0.35, "share_of_its_oxygens_on_Hf": 0.55}}, "Si_O_Si_bridges": 43, "oxygens_on_one_Si": 10, "O_O_bonds": 0}, "structure_from_the_learned_potentials": {"cell_angstrom": [10.5, 10.5, 29.0], "elements": "Si Si O O O O Si Si O Si Si Si O O Si O O O O O Si Si Si O Si Si O O Si Si O Si O O O O O Si Si O O O O O O O O O O O Si O Si O O O Si O O O Si O O O O O O O O Si Si O O O O O O O O Hf Hf O Hf Hf O O Hf O O Hf Hf O O O Hf O O O O O O O Hf O O Hf Hf Hf Hf O O Hf Hf O O O Hf Hf O O O O O O Hf O O Hf Hf O O O O Hf O O Hf O O O Hf O Hf O Zr O Eu Zr O O O O O O Eu O Eu O Zr O O O Eu O O Zr", "tags": "0101000101110111110101010110000011101111000110111011010110100001100110101222221122222221122112121212111111122221122122211121221212122111112211111111111111111111111111", "positions_angstrom": [[0.085, 1.847, 6.156], [0.885, 8.034, 9.168], [5.733, 1.923, 8.819], [1.673, 3.127, 11.121], [9.48, 2.924, 5.525], [9.494, 8.159, 6.096], [8.336, 3.964, 6.152], [10.438, 9.303, 11.889], [6.788, 7.422, 5.866], [3.255, 3.298, 11.277], [6.923, 1.045, 9.445], [0.407, 1.304, 13.288], [6.843, 3.628, 5.577], [6.132, 9.403, 11.621], [4.639, 5.658, 12.893], [5.131, 5.032, 14.274], [5.953, 5.826, 11.936], [3.486, 9.788, 12.832], [8.656, 5.58, 6.048], [7.228, 0.525, 13.539], [0.212, 9.227, 6.447], [0.168, 3.649, 11.372], [4.4, 2.756, 8.424], [0.131, 5.083, 12.024], [8.275, 7.118, 6.528], [8.562, 6.845, 9.65], [0.799, 8.809, 10.582], [4.267, 8.167, 5.085], [3.259, 9.254, 5.835], [3.869, 7.798, 8.203], [1.657, 8.867, 5.724], [5.261, 3.991, 5.838], [6.726, 2.201, 15.503], [7.753, 3.97, 12.853], [0.122, 8.248, 13.072], [4.216, 2.88, 5.213], [3.909, 7.122, 13.147], [3.44, 0.883, 13.166], [7.361, 10.425, 12.038], [3.806, 3.384, 9.766], [1.594, 2.156, 5.607], [10.28, 0.24, 5.96], [2.362, 7.375, 8.631], [4.897, 8.025, 9.492], [10.164, 2.602, 12.577], [8.092, 7.309, 8.148], [8.375, 1.44, 8.897], [3.799, 1.912, 11.978], [4.325, 1.008, 14.5], [3.715, 9.208, 7.406], [7.53, 5.445, 12.158], [7.568, 7.895, 10.372], [5.203, 6.975, 5.764], [3.614, 4.633, 12.118], [8.313, 3.641, 7.733], [7.091, 1.205, 11.06], [6.228, 8.76, 10.102], [0.012, 2.103, 7.758], [10.199, 6.907, 9.411], [4.516, 6.73, 7.204], [3.172, 1.799, 5.884], [5.078, 5.465, 5.138], [3.427, 1.845, 7.495], [8.228, 5.569, 10.638], [9.857, 3.407, 9.984], [3.462, 0.288, 5.328], [4.916, 3.97, 7.451], [1.972, 1.444, 13.856], [6.587, 9.993, 9.098], [9.313, 2.744, 8.626], [3.952, 8.582, 13.889], [0.502, 9.185, 8.066], [7.239, 5.905, 16.515], [4.318, 4.321, 22.102], [1.842, 2.565, 23.86], [4.651, 6.07, 23.914], [9.9, 2.563, 23.915], [1.842, 6.068, 23.861], [9.83, 1.071, 14.434], [9.079, 6.116, 17.55], [3.208, 9.567, 22.387], [7.091, 9.569, 23.859], [5.796, 7.816, 23.489], [0.544, 4.312, 23.49], [4.318, 0.818, 22.103], [1.79, 7.818, 21.901], [0.543, 7.814, 23.488], [2.699, 7.881, 18.078], [4.664, 10.335, 16.81], [0.546, 0.813, 23.49], [8.459, 9.566, 22.387], [0.388, 6.099, 20.129], [2.749, 4.344, 18.554], [9.57, 0.815, 22.102], [4.055, 2.573, 18.596], [7.041, 7.814, 21.901], [2.796, 0.794, 18.312], [1.842, 9.566, 23.86], [0.152, 7.556, 18.033], [7.092, 6.069, 23.861], [7.898, 2.584, 20.31], [2.897, 9.549, 20.24], [7.103, 4.454, 19.79], [1.116, 2.512, 16.566], [5.525, 1.29, 18.918], [1.4, 7.802, 19.75], [1.24, 4.392, 19.868], [3.207, 6.07, 22.387], [5.793, 0.816, 23.489], [4.65, 9.566, 23.914], [7.088, 2.566, 23.859], [4.337, 9.639, 18.676], [9.422, 9.492, 17.727], [9.901, 6.064, 23.912], [1.791, 4.317, 21.904], [5.755, 6.063, 19.992], [8.457, 2.564, 22.388], [8.458, 6.064, 22.387], [4.648, 2.57, 23.915], [8.31, 9.534, 20.214], [2.941, 2.495, 20.306], [8.161, 7.871, 18.168], [9.568, 4.312, 22.103], [0.382, 2.528, 19.431], [3.208, 2.569, 22.387], [7.04, 0.816, 21.903], [0.385, 9.727, 19.376], [5.793, 4.318, 23.49], [9.781, 2.821, 17.466], [7.038, 4.318, 21.904], [8.221, 6.092, 20.196], [1.791, 0.819, 21.902], [9.569, 7.815, 22.1], [6.886, 7.814, 19.769], [8.136, 6.503, 13.278], [2.939, 6.255, 20.218], [7.277, 0.732, 19.774], [1.472, 5.951, 15.424], [4.319, 7.818, 22.1], [9.9, 9.564, 23.914], [1.494, 0.822, 19.854], [0.333, 4.713, 17.736], [4.228, 6.124, 18.639], [5.278, 7.852, 18.326], [6.128, 0.202, 15.425], [7.718, 9.605, 16.174], [2.592, 0.794, 16.065], [2.153, 4.37, 16.568], [0.565, 9.694, 16.526], [2.844, 8.731, 15.121], [8.791, 0.938, 18.136], [5.847, 9.608, 19.984], [9.562, 7.063, 15.785], [0.684, 0.212, 12.161], [7.378, 7.56, 15.145], [5.477, 8.806, 14.5], [10.352, 6.29, 13.729], [8.844, 9.762, 11.782], [8.288, 2.477, 14.151], [3.731, 2.831, 16.6], [5.457, 4.085, 18.517], [8.397, 4.206, 18.228], [5.744, 4.249, 16.108], [9.125, 3.45, 15.667], [3.921, 5.542, 16.723], [1.44, 7.842, 16.362]]}, "structure_after_r2SCAN": {"cell_angstrom": [10.5, 10.5, 29.0], "elements": "Si Si O O O O Si Si O Si Si Si O O Si O O O O O Si Si Si O Si Si O O Si Si O Si O O O O O Si Si O O O O O O O O O O O Si O Si O O O Si O O O Si O O O O O O O O Si Si O O O O O O O O Hf Hf O Hf Hf O O Hf O O Hf Hf O O O Hf O O O O O O O Hf O O Hf Hf Hf Hf O O Hf Hf O O O Hf Hf O O O O O O Hf O O Hf Hf O O O O Hf O O Hf O O O Hf O Hf O Zr O Eu Zr O O O O O O Eu O Eu O Zr O O O Eu O O Zr", "tags": "0101000101110111110101010110000011101111000110111011010110100001100110101222221122222221122112121212111111122221122122211121221212122111112211111111111111111111111111", "positions_angstrom": [[0.085, 1.847, 6.156], [0.891, 8.029, 9.156], [5.733, 1.923, 8.819], [1.748, 3.308, 11.109], [9.48, 2.924, 5.525], [9.494, 8.159, 6.096], [8.336, 3.964, 6.152], [10.424, 9.399, 11.84], [6.788, 7.422, 5.866], [3.335, 3.421, 11.254], [6.92, 1.04, 9.431], [0.368, 1.446, 13.1], [6.843, 3.628, 5.577], [6.127, 9.374, 11.604], [4.719, 5.872, 12.793], [5.472, 5.651, 14.207], [5.928, 5.914, 11.706], [3.433, 9.892, 12.645], [8.656, 5.58, 6.048], [7.206, 0.543, 13.483], [0.212, 9.227, 6.447], [0.228, 3.809, 11.27], [4.4, 2.756, 8.424], [0.176, 5.282, 11.821], [8.275, 7.118, 6.528], [8.584, 6.84, 9.614], [0.769, 8.782, 10.583], [4.267, 8.167, 5.085], [3.259, 9.254, 5.835], [3.869, 7.798, 8.203], [1.657, 8.867, 5.724], [5.261, 3.991, 5.838], [6.639, 2.295, 15.33], [7.635, 4.004, 12.709], [0.167, 8.463, 13.118], [4.216, 2.88, 5.213], [3.852, 7.263, 12.941], [3.42, 0.976, 12.995], [7.34, 10.415, 12.001], [3.862, 3.505, 9.737], [1.594, 2.156, 5.607], [10.28, 0.24, 5.96], [2.362, 7.375, 8.631], [4.906, 8.016, 9.48], [10.186, 2.818, 12.497], [8.092, 7.309, 8.148], [8.382, 1.448, 8.922], [3.848, 1.979, 11.826], [4.272, 1.126, 14.338], [3.715, 9.208, 7.406], [7.483, 5.475, 12.005], [7.593, 7.878, 10.368], [5.203, 6.975, 5.764], [3.745, 4.646, 12.256], [8.313, 3.641, 7.733], [7.062, 1.204, 11.046], [6.245, 8.734, 10.083], [0.012, 2.103, 7.758], [10.213, 6.894, 9.359], [4.516, 6.73, 7.204], [3.172, 1.799, 5.884], [5.078, 5.465, 5.138], [3.427, 1.845, 7.495], [8.223, 5.525, 10.518], [9.914, 3.457, 9.924], [3.462, 0.288, 5.328], [4.916, 3.97, 7.451], [1.938, 1.546, 13.625], [6.604, 9.982, 9.094], [9.313, 2.744, 8.626], [3.868, 8.706, 13.728], [0.502, 9.185, 8.066], [7.151, 6.084, 16.601], [4.154, 4.589, 21.873], [1.677, 2.834, 23.631], [4.486, 6.339, 23.685], [9.736, 2.831, 23.686], [1.677, 6.336, 23.632], [9.801, 1.18, 14.252], [9.022, 6.367, 17.542], [3.043, 9.836, 22.158], [6.926, 9.837, 23.63], [5.631, 8.085, 23.26], [0.38, 4.581, 23.261], [4.154, 1.087, 21.874], [1.626, 8.086, 21.672], [0.379, 8.082, 23.259], [2.566, 8.083, 17.871], [4.548, 10.495, 16.649], [0.382, 1.082, 23.261], [8.294, 9.834, 22.158], [0.225, 6.374, 19.827], [2.681, 4.576, 18.355], [9.406, 1.083, 21.873], [3.937, 2.792, 18.397], [6.876, 8.082, 21.672], [2.695, 1.036, 18.14], [1.677, 9.834, 23.631], [0.037, 7.872, 17.837], [6.928, 6.337, 23.632], [7.752, 2.829, 20.11], [2.769, 9.796, 20.039], [6.984, 4.691, 19.576], [1.013, 2.74, 16.378], [5.395, 1.494, 18.698], [1.266, 8.09, 19.517], [1.145, 4.692, 19.631], [3.042, 6.338, 22.158], [5.629, 1.085, 23.26], [4.485, 9.835, 23.685], [6.924, 2.834, 23.63], [4.23, 9.903, 18.517], [9.281, 9.735, 17.463], [9.737, 6.332, 23.683], [1.626, 4.585, 21.675], [5.626, 6.296, 19.747], [8.293, 2.832, 22.159], [8.293, 6.333, 22.158], [4.483, 2.838, 23.686], [8.171, 9.818, 20.039], [2.833, 2.745, 20.103], [8.079, 8.148, 18.051], [9.404, 4.581, 21.874], [0.303, 2.792, 19.224], [3.043, 2.837, 22.158], [6.876, 1.084, 21.674], [0.282, 10.0, 19.18], [5.628, 4.586, 23.262], [9.696, 3.046, 17.301], [6.873, 4.586, 21.675], [8.076, 6.346, 19.971], [1.626, 1.087, 21.673], [9.404, 8.084, 21.871], [6.741, 8.064, 19.556], [8.102, 6.542, 13.102], [2.772, 6.473, 20.002], [7.155, 0.983, 19.562], [1.431, 6.146, 15.256], [4.155, 8.087, 21.871], [9.736, 9.832, 23.685], [1.365, 1.087, 19.644], [0.272, 4.953, 17.537], [4.097, 6.375, 18.419], [5.135, 8.114, 18.166], [6.041, 0.315, 15.297], [7.657, 9.772, 16.055], [2.458, 0.939, 15.875], [2.077, 4.57, 16.378], [0.464, 9.924, 16.308], [2.747, 8.868, 14.931], [8.706, 1.192, 17.925], [5.744, 9.863, 19.792], [9.448, 7.176, 15.702], [0.568, 0.385, 11.923], [7.19, 7.548, 14.974], [5.366, 8.94, 14.377], [10.321, 6.414, 13.602], [8.81, 9.749, 11.744], [8.225, 2.535, 13.999], [3.656, 3.038, 16.411], [5.372, 4.25, 18.357], [8.383, 4.406, 18.12], [5.755, 4.383, 15.981], [8.973, 3.586, 15.501], [3.881, 5.734, 16.529], [1.292, 8.053, 16.148]]}, "run_times": ["melt and quench of 2 cells with the learned potential PET-MAD, 64 runs (166 atoms): 3,130 to 5,239 s each on 4 vCPUs (AMD EPYC, Intel Xeon).", "r²SCAN relaxation in VASP, 128 runs (166 atoms): 823 to 12,157 s each on 16 vCPUs (AMD EPYC, Intel Xeon).", "HSE06 single point in VASP, 4 runs (166 atoms): 1,653 to 2,322 s each on 16 vCPUs (AMD EPYC, Intel Xeon)."]}